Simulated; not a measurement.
{"formula": "CuAlSe2", "space_group": "I-42d", "property": "band gap under pressure", "method": {"name": "r²SCAN, from cells of slightly less and more volume with the shape and atoms relaxed, at 0 K", "program": "dft", "known_error": "In our tests of r²SCAN on nine mostly stiff crystals without moments, the gap's dE/d ln V was on average 1.0 eV from the measured one and its dE/dP 7 meV per GPa, though a soft crystal's error per GPa can be many times that."}, "notes": ["The remaining notes are on the crystal's structure and ground state.", "r²SCAN puts Cu's and Ag's filled d levels too high, so such a compound's gap is typically 0.6 to 1.1 eV too narrow, and can close."], "structure": {"cell": {"a": 5.595, "c": 11.046}, "sites": [["Cu", "4a", 0, 0, 0], ["Al", "4b", 0, 0, 0.5], ["Se", "8d", 0.2526, 0.25, 0.125]], "relaxed_in": "r²SCAN", "starting_structure": "a measured one from the Crystallography Open Database"}, "values": {"gap_slope_with_pressure_meV_per_GPa": 74.3, "gap_slope_with_log_volume_eV": -5.35, "least_direct_gap_slope_with_log_volume_eV": -5.35, "hydrostatic_bulk_modulus_GPa": 72.1}, "measured": ["Measured: bulk modulus 84 GPa (chalcopyrite)."], "ground_state": {"method": "r²SCAN", "program": "dft", "energy_above_hull_meV_per_atom": 0, "band_gap_eV": 1.5, "magnetic_order": "none"}, "notes_on_the_results": {"notes": ["With 2% less and more volume (steps of 0.02 in ln V), and the shape and atoms relaxed, the pressure changes by +1.51 and −1.37 GPa, which is a bulk modulus of 72.1 GPa. Each 1% of volume changes a by 0.35% and c by 0.30%.", "The r²SCAN gap changes by +108 meV when squeezed and by −106 meV when stretched, so dE/d ln V is −5.35 eV and dE/dP is 74.3 meV per GPa.", "The gap stays direct, so the least direct gap has nearly the same slope."]}, "run_times": {"this_property": ["r²SCAN relaxation in a fixed cell, 5 runs (8 atoms, 245 k-points): from 12 s (1 step) to 23 s (3 steps) on 4 vCPUs (AMD EPYC), summing to 84 s.", "r²SCAN single point with band energies, 3 runs (8 atoms, 75 k-points): from 8 s to 12 s (both of those: bands at 40 k-points) on 4 vCPUs (AMD EPYC), summing to 28 s.", "Together these used 7.5 vCPU-minutes."]}}